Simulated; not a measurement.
{"formula": "TiV2C", "space_group": "Cmcm", "property": "surface energy and work function", "of": {"face": "(1 0 0)", "termination": "TiV2C, with TiV2C at 1.54 Å beneath it as cut"}, "method": {"name": "r²SCAN on a slab", "program": "dft", "known_error": "In our r²SCAN tests, work functions were 0.2 eV too low on average and up to 0.7 (37 faces of 16 crystals), and five elements' mean surface energies within 21% of measurement; compounds' are untested."}, "notes": ["The surface stress is rough: in our test on one face of a metal, it went from 0.8 to 1.9 N/m with the mesh and the thickness.", "The cut breaks 26.8 Ti–V (2.70 to 2.74 Å), 20.1 V–V (2.42 to 3.07 Å), 13.4 V–C (2.16 Å), 6.7 Ti–C (2.40 Å) and 6.7 Ti–Ti (3.07 Å) bonds per nm², for the two new faces together.", "The slab is bare and stoichiometric. A learned potential (PET-OMat) chose its cut and starting positions, from which r²SCAN relaxed it. A reconstruction may have been missed, and no other thickness was tried."], "structure": {"cell": {"a": 3.068, "b": 8.719, "c": 6.847}, "sites": [["Ti", "4c", 0, 0.0519, 0.25], ["V", "8f", 0, 0.3477, 0.0565], ["C", "4c", 0, 0.7631, 0.25]], "relaxed_in": "r²SCAN", "starting_structure": "a calculated one from the Alexandria database", "slab": {"atoms": 56, "thickness_A": 10.7, "surface_cell": {"a": 6.85, "b": 8.72, "gamma": 90.0}}}, "values": {"surface_energy_J_per_m2": 2.88, "work_function_eV": 3.51, "tensile_surface_stress_averaged_over_directions_N_per_m": 3.9, "outer_atoms_move_out_from_slab_middle_A": {"Ti": -0.14, "C": -0.15, "V": 0.02}}, "ground_state": {"method": "r²SCAN", "program": "dft", "energy_above_hull_meV_per_atom": 85, "magnetic_order": "none"}, "run_times": {"this_property": ["The learned potential PET-OMat, first guess at the structure, which DFT may not use (8 atoms): 10 s on 4 vCPUs (Intel Xeon).", "The learned potential PET-OMat, screening and relaxations of candidate slabs, 3 runs (at most 112 atoms): from 30 s (1 face) to 3.1 min (13 faces) on 16 vCPUs, summing to 4.2 min.", "r²SCAN relaxation in a fixed cell, 4 runs (cell with vacuum): from 19 s (16 atoms, 144 k-points, 7 steps) to 1.7 min (32 atoms, 60 k-points, 6 steps) on 16 vCPUs, summing to 3.9 min.", "r²SCAN single point, 4 runs: from 49 s (8 atoms, 3,240 k-points) to 3.0 min (56 atoms, 56 k-points, cell with vacuum) on 4 vCPUs (Intel Xeon), summing to 8.3 min.", "r²SCAN single point (8 atoms, 2,408 k-points): 4 s on one H100 GPU.", "r²SCAN single point, 3 runs: from 18 s (16 atoms, 324 k-points, cell with vacuum) to 62 s (32 atoms, 126 k-points, cell with vacuum) on 16 vCPUs, summing to 1.8 min.", "Together these used 3.2 vCPU-hours and 4 s of an H100.", "These runs were for 4 cuts of its faces together."]}}